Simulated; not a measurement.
{"formula": "HfFeIrIn", "space_group": "F-43m", "property": "magnetic ground state among collinear orders", "method": {"name": "r²SCAN", "program": "dft", "known_error": "On metals of V to Ni other than oxides and halides in our tests, it told rightly whether a magnet has a net moment or is an antiferromagnet in 82 of 96, made strong magnets' net moments 14% too large on average, and gave moments to 13 of 22 that have no magnetic order. Its competing phases and elements may have used any of our builds. Put on one zero, their energies agreed within 0.13 meV per atom in nine of ten, but about one magnetic run in fifty ended in another state."}, "notes": ["The moments are spins alone, and a site's is that within a sphere whose radius is about 0.4 of its atom's shortest bond.", "The values with spin–orbit coupling rest on a further run, with no atom moved and the spins started along c. All the others leave it out.", "r²SCAN puts the magnetic metals Cr, Fe and Co too low in energy beside many of their compounds, so one that has been made can seem unstable, most of all where that element is among its competing phases.", "Plain r²SCAN's moments in the antiferromagnetic metals that we tested were about right where the measured ones are large, but 1 to 2 μB too high where those are about 2 μB or less. Plain r²SCAN also gives moments, small or large, to many metals that have no magnetic order."], "caution": "Some of these results are doubtful; see the notes after them.", "values": {"magnetic_order": "antiferromagnetic", "kind_of_order_is_decided_in_this_method": true, "net_moment_μB_per_formula_unit": 0.0, "site_moments_μB": {"Fe": [2.54, -2.54]}, "with_spin_orbit": {"sizes_of_spin_moments_μB": {"Fe": 2.54}}, "without_it_on_the_same_k_points": {"sizes_of_spin_moments_μB": {"Fe": 2.53}}, "list_of_orders": [{"order": "the ground state's order (spins opposed in 2/3 of the Fe–Fe pairs at 4.53 Å and 1/3 at 6.41 Å)", "energy_meV_per_magnetic_atom": -170}, {"order": "spins opposed in 2/3 of the Fe–Fe pairs at 4.53 Å and none at 6.41 Å", "energy_meV_per_magnetic_atom": -164}, {"order": "spins opposed in half of the Fe–Fe pairs at 4.53 Å and all at 6.41 Å (1.9 μB on Fe)", "energy_meV_per_magnetic_atom": -93}, {"order": "parallel spins", "energy_meV_per_magnetic_atom": 0}]}, "structure": {"cell": {"a": 6.421}, "sites": [["Hf", "4a", 0, 0, 0], ["Fe", "4c", 0.25, 0.25, 0.25], ["Ir", "4d", 0.75, 0.75, 0.75], ["In", "4b", 0.5, 0.5, 0.5]], "relaxed_in": "r²SCAN", "starting_structure": "a calculated one from the Open Quantum Materials Database"}, "ground_state": {"method": "r²SCAN", "program": "dft", "energy_above_hull_meV_per_atom": 135}, "notes_on_the_results": {"notes": ["By their coarse meshes of k-points, the list's energies can be several meV off.", "Spins are opposed in 2/3 of the Fe–Fe pairs at 4.54 Å and in 1/3 at 6.42 Å.", "This is the lowest state found from eight collinear starts. The list's distances and energies, per Fe, are from rougher runs with fewer k-points, on the structure relaxed from parallel spins. With the two compared states relaxed and with the full k-points, this state lies 168 meV per Fe below parallel spins. The list leaves out the state without moments, which lies at +60."]}}